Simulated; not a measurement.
{"molecule": "BMeF2", "what": "How difluoro(methyl)borane ionises, takes up an electron and breaks into ions, in the gas", "formula": "CH3BF2", "ligands": {"Me": "methyl"}, "about": "Each species is calculated as one molecule in vacuum, in its lowest form found. Molecules are chosen to fill series, and some have never been made.", "series": ["The ions of MMeF2, in the gas", "The ions of BF2X, in the gas", "The ions of BMeX2, in the gas", "The ions of BMe₃₋ₙFₙ, in the gas", "The ions of BMeFₙ, in the gas", "Ions by the loss of Me from MMeF2, in the gas", "Ions by the loss of X from BF2X, in the gas", "Ions by the loss of Me from BMeX2, in the gas", "Ions by the loss of Me from BMe₃₋ₙFₙ, in the gas", "Ions by the loss of Me from BMeFₙ, in the gas", "Ions by the loss of F from MMeF2, in the gas", "Ions by the loss of F from BF2X, in the gas", "Ions by the loss of X from BMeX2, in the gas", "Ions by the loss of F from BMe₃₋ₙFₙ, in the gas"], "method": {"program": "PySCF 2.15.1, with density fitting. Our own code converges most of its orbitals, by direct minimisation, moves the atoms, and does some of its sums in a faster order.", "structures": "Relaxed in ωB97X-D3(BJ) and def2-TZVP (def2-SVP on C and H past 12 atoms), with core potentials beyond Kr, and with diffuse s and p functions for an anion. Differences of its forces gave the harmonic vibrations. Hirshfeld's charges and spins rest on spherical, spin-restricted Hartree–Fock atoms in their ground configurations, with fractional fillings.", "search": "A neutral's shapes, conformers and spins were searched with the learned potential OrbMol-v2, and then with DFT. Each ion was relaxed in its likely spins, first in def2-SVP, from the neutral's structure, from forms that the potential proposed and, with up to 8 atoms, from stretched and bent ones. It's the lowest form that any start reached, even if its bonds changed. Other isomers weren't searched for, and may lie lower.", "energies": "Differences of single points on those structures, with all electrons and scalar relativity (X2C), in x2c-TZVPPall with diffuse s, p and d functions (on H, x2c-TZVPall with a diffuse s). Each electronic state is the lowest found in ωB97X-D3(BJ), and the other methods start from it. Open shells are unrestricted, and so is a singlet where that was found to lower it. The main method is ωB97M-V, whose VV10 term is added after convergence, and B2GP-PLYP is a double hybrid. Each species has the spin that is lowest in ωB97M-V, unless all three other functionals put another lower. PBE0, and r²SCAN more so, tend to spread a hole or an extra electron too widely, which makes such ions too stable. An anion counts only if it holds its electron, in ωB97M-V and at its own structure, since the energy of one that doesn't depends on the basis.", "CCSD(T)": "On BHandHLYP's determinant of the same state, in x2c-QZVPPall with diffuse s to f functions (on H, x2c-TZVPPall with diffuse s and p). The empty orbitals are cut to the natural ones with fillings over about 10⁻⁴, and MP2 adds the rest. The valence is correlated, with the outer core of groups 1 to 12 and the filled d shell of groups 13 and 14. It isn't extrapolated to a complete basis.", "shared_terms": "Every method's value includes the same spin–orbit shift, from two-component X2C with Boettger's screening, in a split-valence basis, with 30% exact and 70% non-collinear Slater exchange, whose spin part is scaled where a transition metal's spin would otherwise change. In tests that scaling itself lowered a state by up to 0.14 eV (2% of an ionisation energy), and which states had it isn't recorded. The shift can also miss much of a degenerate level's lowering, which matters most in small radicals of heavy metals. Adiabatic values and thresholds are for 0 K, with the same unscaled zero-point energies. Vertical ones have none. An affinity is positive where the anion lies below the neutral.", "neutrals_whose_search_was_refined_in_PBE0-D3(BJ)_in_dft": ["BMeF2", "BF2", "CH3", "BMeF"]}, "checks_against_measurements": ["On 58 measured vertical ionisation energies of main-group molecules (all closed-shell, and mostly halides, hydrides and organics), ωB97M-V is off by a mean of 0.14 eV (1.3%), which passes the limit of 3% that was set beforehand, as do its trends. Its mean signed error is -0.7%, and its largest is 0.64 eV. Its differences between related molecules are 8% off, and 123 of the 123 that are clearly not zero have the right sign. The other methods' mean errors are PBE0-D3(BJ) 2.6% on 58, r²SCAN-D4 3.9% on 58, B2GP-PLYP-D3(BJ) 1.5% on 58, CCSD(T) 0.8% on 57.", "On 34 measured adiabatic ionisation energies of main-group molecules (mostly small hydrides, halides and alkyls, and none of Ga, In, Sn or Zn), ωB97M-V is off by a mean of 0.16 eV (1.6%), which passes the limit of 3% that was set beforehand, as do its trends. Its mean signed error is -1.5%, and its largest is 0.49 eV. Its differences between related molecules are 6% off, and 62 of the 63 that are clearly not zero have the right sign. The other methods' mean errors are PBE0-D3(BJ) 2.0% on 52, r²SCAN-D4 2.6% on 52, B2GP-PLYP-D3(BJ) 1.4% on 52, CCSD(T) 0.7% on 52. Cases that ωB97M-V was probably fitted to don't count for it.", "On 16 measured thresholds of dissociative ionisation (of halomethanes, three hydrides and three carbonyls), ωB97M-V is off by a mean of 0.25 eV (2.1%), which passes the limit of 3% that was set beforehand, as do its trends. It had no case like this one, so this counts as unchecked.", "Vertical affinities and the other thresholds have no check of their own."], "check_of_the_search": "120 of these molecules, of up to 25 atoms, were drawn at random and calculated again from other starts, with twice the search. Of 63 main-group ones, 59 kept their ionisation energies and adiabatic affinity within 0.05 eV (about 0.5% of an ionisation energy), and in 1 a value changed by over 0.2 eV or only one search found the ion. Of 57 with a transition metal, 54 kept their ionisation energies and adiabatic affinity within 0.05 eV (about 0.5% of an ionisation energy), and in none a value changed by over 0.2 eV or only one search found the ion.", "check_in_a_second_code": "Psi4 1.11 repeated ωB97M-V's single points for 56 small molecules drawn at random, from its own first guess and with no search for the electronic state. Of 99 adiabatic ionisation energies and affinities, 88 agree within 0.02 eV (about 0.2% of an ionisation energy, or 1% of an affinity), and 9 differ by over 0.1 eV. In 8 of those Psi4's total energies are the higher, as they would be if it stopped in a higher state. The median difference is 0.3 meV. ", "doubts": ["Some of these results are doubtful; see the notes after them."], "ionisation": {"vertical_ionisation_energy": {"eV": {"ωB97M-V": 13.08, "PBE0-D3(BJ)": 12.89, "r²SCAN-D4": 12.63, "B2GP-PLYP-D3(BJ)": 13.15, "CCSD(T)": 13.29}, "agreement": "They agree on its sign, and span 0.66 eV (5% of ωB97M-V's).", "of_which_eV": {"spin–orbit": 0.0}}, "adiabatic_ionisation_energy": {"eV": {"ωB97M-V": 11.74, "PBE0-D3(BJ)": 11.62, "r²SCAN-D4": 11.46, "B2GP-PLYP-D3(BJ)": 11.72, "CCSD(T)": 11.8}, "agreement": "They agree on its sign, and span 0.34 eV (3% of ωB97M-V's).", "of_which_eV": {"zero-point": -0.11, "spin–orbit": 0.0}}, "the_ion's_relaxation_from_the_neutral's_structure_in_ωB97M-V_eV": -1.23, "the_orbital_that_is_emptied_in_ωB97M-V": {"percent_on": {"C 2p": 48, "F 2p": 32, "H 1s": 7, "B 2s": 5}, "rms_radius_Å": 1.5, "without_that_electron_it_is_a": "doublet"}}, "attachment": {"notes": ["At the neutral's structure, BMeF2⁻ isn't bound in these calculations, so no vertical affinity is given.", "No form of BMeF2⁻ was found that holds its electron and lies less than 1 eV above BMeF2, in ωB97X-D3(BJ) and without zero-point energy."]}, "breaking": {"a_threshold_is": "The least energy that an electron has to bring, for two parts at rest in their lowest forms. An ion can appear later than that, since no barrier or rate of breaking is calculated, and attachment happens only at the molecule's resonances, which aren't calculated either. A negative threshold means that the step gives out energy. To break a bond into neutrals or an ion pair, an electron usually has to excite the molecule first, which can take several eV more than the energy given. Only the breaks that are listed were calculated, and another, such as one within a ligand or the loss of H2 or HX, may need less.", "breaks": [{"parts": [{"species": "BF2", "name": "boron difluoride", "spins": {"BF2": "doublet"}, "notes": ["Its ions weren't calculated here."]}, {"species": "CH3", "name": "methyl radical", "spins": {"CH3": "doublet", "CH3⁺": "singlet", "CH3⁻": "singlet"}, "in_ωB97M-V_eV": {"adiabatic ionisation energy": 9.74, "adiabatic electron affinity": 0.05}}], "thresholds": [{"bond dissociation energy at 0 K": "BMeF2 → BF2 + CH3", "eV": {"ωB97M-V": 4.77, "PBE0-D3(BJ)": 4.57, "r²SCAN-D4": 4.35, "B2GP-PLYP-D3(BJ)": 4.59, "CCSD(T)": 4.66}, "agreement": "They agree on its sign, and span 0.42 eV (9% of ωB97M-V's).", "of_which_eV": {"zero-point": -0.26, "spin–orbit": 0.0}}, {"dissociative ionisation": "e⁻ + BMeF2 → BF2 + CH3⁺ + 2 e⁻", "eV": {"ωB97M-V": 14.5, "PBE0-D3(BJ)": 14.56, "r²SCAN-D4": 14.51, "B2GP-PLYP-D3(BJ)": 14.36, "CCSD(T)": 14.47}, "agreement": "They agree on its sign, and span 0.20 eV (1% of ωB97M-V's).", "of_which_eV": {"zero-point": -0.22, "spin–orbit": 0.0}, "dissociation_energy_of_BMeF2⁺_into_these_in_ωB97M-V_eV": 2.77}, {"dissociative attachment": "e⁻ + BMeF2 → BF2 + CH3⁻", "eV": {"ωB97M-V": 4.71, "PBE0-D3(BJ)": 4.64, "r²SCAN-D4": 4.48, "B2GP-PLYP-D3(BJ)": 4.64, "CCSD(T)": 4.61}, "agreement": "They agree on its sign, and span 0.23 eV (5% of ωB97M-V's).", "of_which_eV": {"zero-point": -0.29, "spin–orbit": 0.0}}]}, {"parts": [{"species": "BMeF", "name": "fluoro(methyl)boron", "spins": {"BMeF": "doublet", "BMeF⁺": "singlet", "BMeF⁻": "singlet"}, "in_ωB97M-V_eV": {"adiabatic ionisation energy": 6.77, "adiabatic electron affinity": 0.41}}, {"species": "F", "name": "fluorine atom", "spins": {"F": "doublet", "F⁺": "triplet", "F⁻": "singlet"}, "in_ωB97M-V_eV": {"adiabatic ionisation energy": 17.43, "adiabatic electron affinity": 3.34}}], "thresholds": [{"bond dissociation energy at 0 K": "BMeF2 → BMeF + F", "eV": {"ωB97M-V": 7.44, "PBE0-D3(BJ)": 7.21, "r²SCAN-D4": 7.23, "B2GP-PLYP-D3(BJ)": 7.34, "CCSD(T)": 7.41}, "agreement": "They agree on its sign, and span 0.23 eV (3% of ωB97M-V's).", "of_which_eV": {"zero-point": -0.16, "spin–orbit": 0.0}}, {"dissociative ionisation": "e⁻ + BMeF2 → BMeF⁺ + F + 2 e⁻", "eV": {"ωB97M-V": 14.21, "PBE0-D3(BJ)": 14.2, "r²SCAN-D4": 14.27, "B2GP-PLYP-D3(BJ)": 14.24, "CCSD(T)": 14.32}, "agreement": "They agree on its sign, and span 0.12 eV (1% of ωB97M-V's).", "of_which_eV": {"zero-point": -0.12, "spin–orbit": 0.0}, "dissociation_energy_of_BMeF2⁺_into_these_in_ωB97M-V_eV": 2.47}, {"dissociative ionisation": "e⁻ + BMeF2 → BMeF + F⁺ + 2 e⁻", "eV": {"ωB97M-V": 24.87, "PBE0-D3(BJ)": 24.64, "r²SCAN-D4": 24.75, "B2GP-PLYP-D3(BJ)": 24.71, "CCSD(T)": 24.73}, "agreement": "They agree on its sign, and span 0.23 eV (1% of ωB97M-V's).", "of_which_eV": {"zero-point": -0.16, "spin–orbit": 0.0}, "dissociation_energy_of_BMeF2⁺_into_these_in_ωB97M-V_eV": 13.13}, {"dissociative attachment": "e⁻ + BMeF2 → BMeF⁻ + F", "eV": {"ωB97M-V": 7.03, "PBE0-D3(BJ)": 7.01, "r²SCAN-D4": 7.09, "B2GP-PLYP-D3(BJ)": 7.1, "CCSD(T)": 6.99}, "agreement": "They agree on its sign, and span 0.11 eV (2% of ωB97M-V's).", "of_which_eV": {"zero-point": -0.21, "spin–orbit": 0.0}}, {"dissociative attachment": "e⁻ + BMeF2 → BMeF + F⁻", "eV": {"ωB97M-V": 4.1, "PBE0-D3(BJ)": 3.99, "r²SCAN-D4": 3.94, "B2GP-PLYP-D3(BJ)": 3.99, "CCSD(T)": 4.06}, "agreement": "They agree on its sign, and span 0.16 eV (4% of ωB97M-V's).", "of_which_eV": {"zero-point": -0.16, "spin–orbit": 0.0}}, {"ion pair": "e⁻ + BMeF2 → BMeF⁺ + F⁻ + e⁻", "eV": {"ωB97M-V": 10.87, "PBE0-D3(BJ)": 10.98, "r²SCAN-D4": 10.98, "B2GP-PLYP-D3(BJ)": 10.88, "CCSD(T)": 10.98}, "agreement": "They agree on its sign, and span 0.11 eV (1% of ωB97M-V's).", "of_which_eV": {"zero-point": -0.12, "spin–orbit": 0.0}}]}], "notes": ["Some or all of the channels that give an ion of BF2 are missing here, and they may need much less than those given."]}, "structures": [{"species": "BMeF2", "spin": "singlet", "in_ωB97X-D3(BJ)": {"parts": [{"part": "B", "count": 1, "Hirshfeld_charge_e": 0.33}, {"part": "Me", "count": 1, "distances_Å": {"B–C": 1.562}, "Hirshfeld_charge_e": -0.03}, {"part": "F", "count": 2, "distances_Å": {"B–F": 1.33}, "Hirshfeld_charge_e": -0.15}], "angles_degrees": {"C–B–F": [122, 123], "F–B–F": [116]}, "zero_point_energy_eV": 1.266, "harmonic_wavenumbers_cm⁻¹": "124 342 477 496 781 893 924 1280 1381 1402 1474 1477 3064 3134 3170", "atoms_Å": "B 0.000 0.000 0.000; C 0.414 -0.396 -1.453; H -0.267 -1.176 -1.813; H 1.419 -0.822 -1.477; H 0.353 0.444 -2.146; F 0.334 -0.745 1.050; F -0.724 1.083 0.268"}}, {"species": "BMeF2⁺", "spin": "doublet", "⟨S²⟩_in_ωB97M-V": 0.75, "starts_relaxed": {"by the learned potential": 22, "by DFT": 7}, "in_ωB97X-D3(BJ)": {"parts": [{"part": "B", "count": 1, "Hirshfeld_charge_e": 0.56, "Hirshfeld_spin": 0.21}, {"part": "Me", "count": 1, "distances_Å": {"B–C": 1.876}, "Hirshfeld_charge_e": 0.46, "Hirshfeld_spin": 0.63}, {"part": "F", "count": 1, "distances_Å": {"B–F": 1.27}, "Hirshfeld_charge_e": -0.01, "Hirshfeld_spin": 0.07}, {"part": "F", "count": 1, "distances_Å": {"B–F": 1.272}, "Hirshfeld_charge_e": -0.01, "Hirshfeld_spin": 0.1}], "angles_degrees": {"C–B–F": [109, 113], "F–B–F": [138]}, "zero_point_energy_eV": 1.158, "harmonic_wavenumbers_cm⁻¹": "85i 218 341 381 439 514 550 1120 1186 1352 1419 1732 3021 3165 3244", "atoms_Å": "B 0.000 0.000 0.000; C 0.088 -0.647 -1.759; H -0.691 -1.398 -1.572; H 1.137 -0.951 -1.682; H -0.157 0.182 -2.418; F 0.344 -0.869 0.859; F -0.398 1.208 -0.023"}}], "notes_on_the_results": {"doubts": ["BMeF2⁺ keeps 1 imaginary mode, of up to 85i cm⁻¹, which pushing the atoms that way didn't remove."]}, "run_times": ["ωB97X-D3(BJ) relaxations of a neutral species, with its vibrations, and its single points in four functionals and with spin–orbit coupling, and its ions at that structure, its Hartree–Fock orbitals and its dipole in small fields, in PySCF, 4 runs (1 to 7 atoms): 14 to 334 s each on 4 vCPUs (AMD EPYC).", "CCSD(T) in a quadruple-zeta basis, in PySCF, 2 runs (7 atoms): 53 to 105 s each on 8 vCPUs (AMD EPYC, Intel Xeon).", "search over the ions' shapes, conformers and spins, with the learned potential OrbMol-v2, 3 runs (4 to 7 atoms): 22 to 24 s each on 4 vCPUs (AMD EPYC).", "ωB97X-D3(BJ) relaxations of a cation, with its vibrations, and its single points in four functionals and with spin–orbit coupling, in PySCF, 4 runs (1 to 7 atoms): 10 to 270 s each on 4 vCPUs (AMD EPYC).", "ωB97X-D3(BJ) relaxations of an anion, in PySCF (7 atoms): 133 s on 4 vCPUs (AMD EPYC).", "ωB97X-D3(BJ) relaxations of a neutral species, with its vibrations, and its single points in four functionals and with spin–orbit coupling, in PySCF (3 atoms): 39 s on 4 vCPUs (AMD EPYC).", "CCSD(T) in a quadruple-zeta basis, in PySCF, 10 runs (1 to 6 atoms): 7 to 104 s each on 4 vCPUs (AMD EPYC).", "ωB97X-D3(BJ) relaxations of an anion, with its vibrations, and its single points in four functionals and with spin–orbit coupling, in PySCF, 3 runs (1 to 6 atoms): 13 to 205 s each on 4 vCPUs (AMD EPYC)."]}